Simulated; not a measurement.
{"material": "amorphous Al₅₂Si₂₈Hf₂₀ oxide", "family": "amorphous high-κ oxides", "design": {"base": "Al", "second": "Hf", "second_percent": 20, "third": "Si", "third_percent": 28, "fourth": null, "fourth_percent": 0, "nitrogen": 0}, "nominal_atomic_percent": {"Al": 18.98, "Hf": 7.3, "O": 63.5, "Si": 10.22}, "method": "One cell of this glass, which learned potentials quenched from the melt and DFT then relaxed. One cell's values scatter about the glass's. Springs kept the hot anions from pairing. So fast a quench leaves more disorder than a real glass has, and the composition may really crystallise or unmix. VASP then calculated the cells in r²SCAN+rVV10 at one k-point, without spin. A cell counts as relaxed if no force is over 0.15 eV/Å. A learned potential proposes how the ions follow a strain or a field, and directions in which it slides are pinned. That can leave one cell's modulus a fifth too high. The moduli are Voigt's averages, an upper bound. Neighbours are counted within 1.32 times the cation's usual distance to its three nearest anions, and their means are over the cations. The mean bond length averages each kind of bond's median. The formation energy is from the elements' crystals and molecules, whose runs had their own cutoff and k-meshes, with no correction. The electrons' responses are plain r²SCAN's. The spectrum is of independent electrons on a finer mesh, with the empty bands raised by HSE06's shift. Tauc's line is fitted where α is 30,000 to 200,000 per cm, and no gap is given where it ends well below the cells' lowest transitions. The index is at 633 nm, from ε∞ in a finite field, with that spectrum's dispersion.", "check_against_measurements": {"summary": "Against measurements on dense films and bulk glasses of oxides and oxynitrides, this method's mean error, and its root-mean-square error in a change, were: density 1% low and 5% (45 cases); Young's modulus 18% low and 21% (29 cases); index 1% high and 3% (34 cases); dielectric constant κ 3% low and 37% (76 cases); Tauc gap 13% low and 23% (31 cases, and 1 with no value). Over amorphous materials of all sorts, they were 1% high and 2% for 50 bond lengths, and 1% high and 13% for 53 coordination numbers. No formation energy or thermal conductivity was compared.", "properties": {"density": {"bar": "met", "least_change_taken_as_resolved": "12%"}, "Young's modulus": {"bar": "missed, with an error in a change of 21% (23% among films), against a bar of 11% and 64% for predicting no change", "least_change_taken_as_resolved": "26%"}, "refractive index": {"bar": "missed, with an error in a change of 4.1% among films, against a bar of 3.5% and 19% for predicting no change", "least_change_taken_as_resolved": "7%"}, "dielectric constant κ": {"bar": "missed, with an error in a change of 37% (45% among films), against a bar of 15% and 90% for predicting no change", "least_change_taken_as_resolved": "57%"}, "Tauc gap": {"bar": "missed, with an error in a change of 23%, against a bar of 9% and 39% for predicting no change", "least_change_taken_as_resolved": "26%"}, "mean bond length": {"bar": "missed, with an error in a change of 2.7% among films, against a bar of 2% and 22% for predicting no change", "least_change_taken_as_resolved": "4%"}, "mean coordination number": {"bar": "missed, with an error in a change of 13% (15% among films), against a bar of 10% and 69% for predicting no change", "least_change_taken_as_resolved": "17%"}}}, "atoms_in_the_cell": {"Al": 20, "Hf": 8, "O": 66, "Si": 10}, "density_g_per_cm3": 4.507, "youngs_modulus_gpa": 129.955, "mean_coordination": 4.816, "mean_bond_length_angstrom": 1.854, "formation_energy_ev_per_atom": -3.244, "bulk_modulus_gpa": 85.027, "shear_modulus_gpa": 52.18, "failures": [], "structure_from_the_learned_potential": {"cubic_cell_side_angstrom": 10.682, "positions_angstrom": {"Al": [[0.916, 5.084, 10.452], [3.702, 5.669, 1.822], [1.585, 2.308, 4.531], [2.591, 10.031, 5.551], [3.548, 1.922, 8.677], [6.424, 0.378, 1.418], [7.879, 8.355, 0.215], [6.594, 3.341, 5.188], [7.787, 0.62, 4.146], [1.303, 10.487, 8.419], [4.359, 6.091, 4.475], [10.43, 2.407, 9.883], [5.507, 8.667, 2.08], [8.77, 9.815, 7.938], [8.977, 1.889, 6.803], [4.05, 9.862, 8.433], [9.557, 3.893, 1.855], [2.673, 2.854, 2.135], [4.132, 0.39, 3.693], [1.236, 5.306, 3.173]], "Hf": [[7.43, 8.055, 5.147], [1.24, 3.236, 7.351], [9.397, 4.665, 5.048], [5.908, 0.527, 6.468], [5.075, 7.337, 7.124], [7.278, 5.986, 2.81], [10.383, 9.942, 5.481], [8.799, 6.638, 8.095]], "O": [[7.946, 0.427, 2.356], [7.482, 4.328, 4.004], [9.243, 8.334, 1.288], [1.964, 1.499, 7.824], [8.12, 3.274, 6.134], [4.93, 4.648, 5.438], [10.406, 10.437, 7.508], [4.7, 5.888, 8.415], [1.474, 3.518, 3.214], [3.243, 6.823, 5.925], [1.785, 5.388, 1.333], [8.956, 8.663, 6.539], [6.496, 9.42, 0.66], [9.559, 2.353, 2.66], [6.011, 4.285, 10.521], [9.179, 0.891, 5.224], [3.824, 8.072, 2.032], [1.006, 8.29, 2.474], [7.069, 7.004, 7.063], [9.592, 5.477, 6.816], [5.269, 10.393, 2.576], [3.011, 0.169, 9.657], [10.04, 2.456, 8.103], [8.451, 6.528, 4.438], [10.365, 3.866, 0.335], [0.641, 0.724, 9.916], [3.451, 3.579, 7.815], [7.826, 0.598, 7.501], [1.184, 3.84, 9.214], [5.322, 5.807, 2.897], [5.978, 1.963, 1.07], [4.18, 0.231, 5.427], [1.32, 8.614, 5.399], [2.339, 10.097, 1.262], [5.504, 7.336, 5.114], [0.155, 3.141, 5.544], [6.837, 8.007, 3.018], [2.271, 6.405, 9.569], [6.98, 10.007, 5.034], [5.437, 9.306, 7.26], [0.83, 5.975, 4.902], [10.097, 5.056, 3.033], [7.113, 6.757, 0.559], [2.711, 3.149, 5.619], [10.531, 6.454, 9.574], [8.4, 8.614, 9.203], [1.031, 6.992, 7.353], [1.279, 0.569, 5.135], [6.471, 1.7, 4.49], [4.131, 8.191, 9.073], [4.086, 3.822, 1.659], [4.037, 2.597, 10.142], [2.953, 9.675, 3.761], [4.379, 6.268, 0.352], [2.641, 9.762, 7.31], [8.046, 5.289, 9.268], [8.021, 4.645, 1.341], [5.444, 2.6, 6.468], [1.064, 8.88, 9.268], [9.516, 9.108, 3.848], [10.446, 10.6, 1.943], [1.918, 1.974, 0.887], [3.109, 1.719, 3.389], [9.111, 1.546, 0.178], [2.947, 5.853, 3.44], [4.803, 0.796, 8.154]], "Si": [[1.072, 7.35, 8.934], [9.347, 1.094, 1.688], [10.199, 9.022, 2.353], [2.501, 8.959, 2.371], [4.113, 3.535, 6.347], [7.287, 5.218, 10.658], [1.967, 0.547, 0.198], [1.61, 7.044, 5.839], [3.912, 6.647, 9.597], [5.074, 3.147, 0.479]]}}, "structure_relaxed_by_dft": {"cubic_cell_side_angstrom": 10.678, "positions_angstrom": {"Al": [[0.916, 5.081, 10.45], [3.699, 5.68, 1.826], [1.584, 2.306, 4.53], [2.59, 10.028, 5.554], [3.546, 1.919, 8.679], [6.42, 0.374, 1.424], [7.877, 8.348, 0.212], [6.592, 3.347, 5.181], [7.786, 0.621, 4.145], [1.31, 10.485, 8.415], [4.354, 6.094, 4.471], [10.429, 2.406, 9.874], [5.506, 8.657, 2.077], [8.771, 9.818, 7.941], [8.981, 1.889, 6.792], [4.059, 9.855, 8.425], [9.549, 3.893, 1.849], [2.673, 2.857, 2.142], [4.132, 0.385, 3.695], [1.232, 5.31, 3.173]], "Hf": [[7.428, 8.053, 5.138], [1.241, 3.237, 7.344], [9.387, 4.661, 5.04], [5.911, 0.533, 6.462], [5.082, 7.336, 7.118], [7.276, 5.989, 2.803], [10.38, 9.938, 5.483], [8.817, 6.659, 8.071]], "O": [[7.942, 0.426, 2.359], [7.475, 4.324, 3.99], [9.236, 8.302, 1.294], [1.969, 1.494, 7.826], [8.121, 3.271, 6.122], [4.927, 4.65, 5.43], [10.41, 10.43, 7.504], [4.69, 5.876, 8.398], [1.479, 3.525, 3.221], [3.23, 6.81, 5.938], [1.784, 5.394, 1.333], [8.961, 8.658, 6.543], [6.5, 9.417, 0.663], [9.563, 2.349, 2.649], [6.013, 4.277, 10.518], [9.178, 0.891, 5.22], [3.824, 8.058, 2.032], [1.003, 8.279, 2.476], [7.072, 7.013, 7.052], [9.589, 5.463, 6.811], [5.27, 10.381, 2.584], [3.013, 0.164, 9.652], [10.048, 2.448, 8.092], [8.445, 6.522, 4.433], [10.358, 3.861, 0.329], [0.645, 0.729, 9.91], [3.445, 3.574, 7.817], [7.83, 0.601, 7.493], [1.187, 3.842, 9.208], [5.314, 5.814, 2.895], [5.968, 1.961, 1.083], [4.177, 0.23, 5.429], [1.317, 8.611, 5.395], [2.345, 10.084, 1.257], [5.493, 7.333, 5.11], [0.155, 3.13, 5.539], [6.835, 8.008, 3.024], [2.27, 6.401, 9.557], [6.985, 10.007, 5.036], [5.44, 9.309, 7.255], [0.822, 5.968, 4.906], [10.093, 5.053, 3.028], [7.097, 6.762, 0.564], [2.71, 3.151, 5.62], [10.523, 6.452, 9.581], [8.403, 8.616, 9.2], [0.994, 7.004, 7.357], [1.28, 0.571, 5.136], [6.469, 1.699, 4.494], [4.146, 8.183, 9.07], [4.082, 3.828, 1.668], [4.026, 2.6, 10.145], [2.951, 9.666, 3.764], [4.379, 6.259, 0.349], [2.642, 9.75, 7.309], [8.033, 5.326, 9.253], [8.025, 4.653, 1.329], [5.45, 2.606, 6.471], [1.066, 8.885, 9.276], [9.507, 9.098, 3.852], [10.436, 10.583, 1.934], [1.914, 1.968, 0.905], [3.112, 1.718, 3.392], [9.101, 1.536, 0.166], [2.937, 5.866, 3.445], [4.802, 0.799, 8.149]], "Si": [[1.068, 7.352, 8.944], [9.34, 1.087, 1.68], [10.187, 9.005, 2.357], [2.499, 8.948, 2.371], [4.116, 3.538, 6.349], [7.281, 5.227, 10.645], [1.967, 0.546, 0.2], [1.598, 7.042, 5.845], [3.911, 6.637, 9.588], [5.069, 3.15, 0.488]]}}, "run_times": ["melt and quench on the learned potential PET-MAD-S 1.6 (with VASP's single points, to correct its pressure), 6 runs (96 to 104 atoms): 6,635 to 9,510 s each on 4 vCPUs (AMD EPYC).", "r²SCAN+rVV10 relaxation in VASP, 6 runs (96 to 104 atoms): 324 to 942 s each on 16 vCPUs (AMD EPYC, Intel Xeon).", "r²SCAN response to a field in VASP, 4 runs (96 to 104 atoms): 643 to 2,367 s each on 16 vCPUs (AMD EPYC, Intel Xeon).", "r²SCAN+rVV10 force constants in VASP, 4 runs (96 to 104 atoms): 405 to 1,163 s each on 16 vCPUs (AMD EPYC).", "r²SCAN+rVV10 elastic constants in VASP, 6 runs (96 to 104 atoms): 676 to 1,514 s each on 16 vCPUs (AMD EPYC).", "HSE06 levels in VASP, 4 runs (96 to 104 atoms): 97 to 284 s each on 16 vCPUs (AMD EPYC, Intel Xeon).", "r²SCAN optical spectrum in VASP, 4 runs (96 to 104 atoms): 398 to 632 s each on 16 vCPUs (AMD EPYC, Intel Xeon)."]}